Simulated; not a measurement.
{"formula": "GaAlN2", "space_group": "Pmc2_1", "property": "point defect", "of": {"defect": "C on N's site", "site": ["N", "2a", 0, 0.1734, 0.385]}, "method": {"name": "r²SCAN supercell at one k-point, searched from several starting structures in PBEsol, corrected for its size, and set against HSE06's band edges", "program": "VASP 6.6.1, with our DFT code for the band edges and the permittivity, and pydefect 0.10.1 for the correction", "known_error": "Twenty-four acceptors' levels were 0.26 eV from measured ones on average, and mostly too deep, and localised holes were up to 0.8 eV too deep; formation energies were 0.5 eV off for Schottky and Frenkel pairs, nearly all in halides, and a like calculation of neutral oxygen vacancies was 0.8 eV off."}, "notes": ["N₂ is taken as no richer than at 1000 K and 1 bar, and all else is at 0 K.", "The remaining notes are on the crystal's structure and ground state.", "The gap in r²SCAN is typically 20 to 30% too narrow, by our tests."], "caution": "Some of these results are doubtful; see the notes after them.", "structure": {"cell": {"a": 3.145, "b": 5.438, "c": 5.093}, "sites": [["Ga", "2a", 0, 0.1683, 0], ["Al", "2b", 0.5, 0.3342, 0.4995], ["N", "2a", 0, 0.1734, 0.385], ["N", "2b", 0.5, 0.3404, 0.8712]], "relaxed_in": "r²SCAN", "starting_structure": "an ordered model of a disordered alloy, made by putting other elements into a structure from the Materials Project or the Crystallography Open Database and relaxing it with the learned potential PET-OMat"}, "values": {"host_band_gap_eV": 4.38, "stable_charges": null, "transition_levels": [{"charges": "+1/0", "above_valence_band_eV": null, "below_conduction_band_eV": null}, {"charges": "0/-1", "above_valence_band_eV": 1.49, "below_conduction_band_eV": 2.88, "kind": "hole localised at the defect"}], "formation_energy_with_fermi_level_at_valence_band_top_eV": {"+3": null, "+1": null, "0": 3.17, "-1": 4.66}, "formation_energy_with_fermi_level_in_mid_gap_eV": 2.47, "growth_for_these_energies": {"favours_the_defect": "most", "chemical_potentials_from_elements_at_0_K_eV": {"C": 0.0, "N": -1.31}, "in_equilibrium_with": ["elemental C", "elemental Ga", "solid AlN from the Materials Project"]}, "unpaired_electrons": {"+1": null, "0": 1, "-1": 0}}, "ground_state": {"method": "r²SCAN", "program": "our DFT code", "energy_above_hull_meV_per_atom": 3, "magnetic_order": "none"}, "notes_on_the_results": {"notes": ["Charges from +3 to −1 were calculated, in a supercell of 64 atoms whose images lie 9.8 Å apart. There, at one mean-value k-point, away from Γ, VASP relaxed 16 defect structures with PBEsol, and then, with r²SCAN, the best at each charge that the defect held. A relaxation stops, often at its first step in the second functional, once it is predicted to gain under 4 meV more in the first or 8 meV in the second, and that gain is counted. One that runs out of steps may have up to 50 meV left. The size correction (after Kumagai and Oba) uses a static permittivity of 8.6 to 9.7 by axis. Of two sites it is on the one that is lowest at a charge of −1, by 0.11 eV in PBEsol. Its other charges were started only there, and on another site its levels may differ.", "Aligned by the mean electrostatic potential, HSE06's valence-band top lies 0.62 eV below r²SCAN's, and its conduction-band bottom 0.20 eV above r²SCAN's, whose gap is 3.57 eV with the supercell's settings. Unless it is said below, a deep level stays put while those edges move, so its depth changes by that edge's shift.", "The level (+1/0) isn't settled, since if the localised hole comes out too deep, it comes out too near the valence band. At the level (0/−1) the hole is localised on a single C (one with 2 Al and 2 Ga neighbours). Its energy is taken from the orbital that it empties, in the distorted cell with that orbital filled, since r²SCAN would spread it out, and moves with the valence-band top from r²SCAN to HSE06. In our tests holes that spread this far over their neighbours came out 0.2 to 0.3 eV too deep in a cell of the usual size.", "At a charge of −1, it has 2 Al at 1.90 Å and 2 Ga at 1.92 Å, where N had 2 Al at 1.89 Å and 2 Ga at 1.95 Å. At a charge of +1, with two unpaired electrons and 41% of the atoms' spin on one C, it has 2 Ga at 1.99 Å and 2 Al at 2.05 Å, where N had 2 Al at 1.89 Å and 2 Ga at 1.95 Å. At a charge of 0 the defect has the localised hole. 44% of its orbital is on one C, with 7% on one Al and 14% in all on two N nearby. The C's 2 bonds to Al, of 1.90 Å, lengthen by 0.08 Å, and its 2 bonds to Ga, of 1.92 Å, lengthen by 0.03 Å.", "At a charge of +3 it or the atoms near it can rearrange, but the best such structure that was found didn't come out stable: it has 1 N at 1.35 Å, 1 Al at 2.00 Å and 1 Ga at 2.10 Å, where N had 2 Al at 1.89 Å and 2 Ga at 1.95 Å (of which 1 Ga is now 2.36 Å away and 1 Al is now 2.11 Å away), and lies 0.4 Å off the site, and one N atom has moved 1.3 Å towards the defect's site.", "These energies put the crystal 3 meV per atom above its competing phases of other formulas, which is within the functional's error, so it is taken as level with them, which narrows the chemical potentials' range or fixes them.", "The following capture's numbers are only for information, and aren't settled, since the carrier is loosely trapped, and in GaN such a one's emission came out 0.8 eV too low. At a charge of 0 the defect can capture an electron from the conduction-band bottom, which frees 2.88 eV. The atoms then move, by 1.2 amu^½ Å in mass-weighted distance, and give 0.59 eV to phonons, so the emission peaks at 2.29 eV. Of that relaxation, 0.21 eV is the correction for the cell's size, mostly for the ions' polarisation beyond it. The motion and its forces are only those within the cell. By the forces that set off that motion, the phonons' mean energy is 75 meV, and so the Huang–Rhys factor is 7.9. That makes the band 0.50 eV wide at half its height in the cold, and 0.53 eV at 300 K. The two states' parabolas cross 2.2 eV up, which is the classical barrier to capture without light. Any error in HSE06's gap passes into these energies.", "Where this defect's charge is +3 or +2, an atom has left its site, or a carrier lies some way off, so the defect has no clear centre. The size correction's point charge is then put at whichever of several places, among the defect's parts, makes the correction largest. One point charge describes so extended a defect only roughly, so those energies and their levels are less sure.", "This method gives each carrier all of its band edge's move from r²SCAN to HSE06, or none of it, though a carrier may really take a part. Carriers that several atoms near the defect share are given none, which may leave the calculated state too low at a charge of +3 and +1. So the energy at a charge of +1 turns on that, and isn't settled. That leaves the list of stable charges and the level (+1/0) unsettled.", "With the Fermi level at the valence-band top, the formation energy is 3.64 eV at a charge of +2. By these runs that charge is never stable, and in a larger cell the defect may not keep it.", "The size correction reaches 2.0 eV, so the energy at a charge of +3 is less sure. Each charge's spin was chosen in PBEsol, at a k-point that splits degenerate levels, so a higher one may be the true one. Only the nearest neighbours are listed, so longer bonds may be left out. HSE06 often makes so wide a gap too narrow, by a few tenths of an eV or, in the widest, by over 2 eV, so levels may lie further from one edge or both than is given, and one just inside the true gap may be missed. The edges' error also passes into the formation energies of charged states, and of those with a shallow or localised carrier.", "With two or more holes, this defect may have a lower structure than the search found, since the atoms around it can then bond or move in more ways than were tried. So the values that this is likeliest to change aren't given, and the others are for the structures that were found."]}, "run_times": {"this_property": ["Our DFT code, r²SCAN single point (8 atoms, 108 k-points): 5 s on 4 vCPUs (AMD EPYC).", "Our DFT code, HSE06 single point (8 atoms, 72 k-points): 9 s on 16 vCPUs (AMD EPYC).", "Our DFT code, r²SCAN single point with band energies (8 atoms, 250 k-points, bands at 4 k-points): 7 s on 4 vCPUs (AMD EPYC).", "Our DFT code, r²SCAN DFPT Γ-point phonons, permittivity and Born charges with their ground state (8 atoms, 108 k-points, further k-points of its own for the field's response): 10 s on 16 vCPUs (AMD EPYC).", "pydefect, finite-size charge corrections, 24 runs: 2 to 4 s each on 4 vCPUs (AMD EPYC), summing to 69 s.", "Its runs, timed or not, include those on the perfect crystal, and any on an element, but not those behind its hull of competing phases."]}}